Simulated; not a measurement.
{"sort": "surface group's replacement", "process": "Steps of this sort occur in a surface's treatment before or during atomic layer deposition. These molecules and this surface are one of many combinations that were calculated for comparison, and need not be a working process.", "equation": "OH* + MeOH → OMe* + H₂O", "notation": "A star marks what is bound to the surface.", "molecules": ["MeOH, methanol", "H₂O, water"], "series": [{"series": "on several surfaces: MeOH replaces a surface OH with OMe, releasing H₂O", "what_changes": "the surface"}, {"what_changes": "the molecule HY", "here": "MeOH"}], "method": {"slab": "The slab was cut from the bulk crystal, with 3 trilayers, of which the lowest is held. Water was split on it, at places that were sought with the learned potential PET-MAD and ranked in r²SCAN+rVV10. Its back has the same ending, which is held too. The cell has r²SCAN+rVV10's own lattice constants. A terminal OH can lean over to bridge two Hf at almost no change of energy, so an adsorbate can move it. On the like face of ZrO₂ every OH is bridging. For this record DFT relaxed all but the 45 held atoms of the slab's 126 (Hf₃₆H₁₂O₇₈), in a periodic cell of 11.87 by 12.09 Å at 114° (1.31 nm²) that is 25 Å high. Any DFT that went into making the slab beforehand, as for its lattice constants, was done in our DFT code, another plane-wave PAW code.", "dft": "Plane-wave PAW DFT in VASP 6.6.1, with a cutoff of 500 eV, the Γ point alone, Gaussian smearing of 0.01 eV and a dipole correction. Each gas is one molecule in a box, at the same cutoff. The PAW datasets are VASP's C_GW_new, H_GW, Hf_sv_GW and O_GW_new, whose projectors are applied in real space on slabs. Structures were converged on r²SCAN+rVV10's own forces, to 0.03 eV/Å unless a doubt says otherwise, by our optimiser, in which a learned potential only chooses the next point. Each energy is then a single point from a fresh start, with its total moment held at a whole number. Where a closed shell on a slab had orbitals that polarise easily, or a narrow gap, a start with opposed moments was tried too, and a triplet if that won, if the gap was narrow or, in r²SCAN+rVV10, if one atom had filled and empty levels close together. A molecule with a small gap was tried at other total moments. Other methods began from r²SCAN+rVV10's moments, and on a slab kept an open shell's total. The lowest state is given, and that search can miss a lower one. The values in HSE06-D3(BJ), rev-vdW-DF2 and RPBE are such single points on r²SCAN+rVV10's structures, and not those methods' own minima or saddles. RPBE has no dispersion term, so can put a state that dispersion binds, as it does a large adsorbed molecule, far too high. Short launches in RPBE start each run, seed its spins, and print the charges of r²SCAN+rVV10's orbitals, which they then hold still. Their energies and forces, of which VASP can warn, aren't used.", "search": "Paths were searched with the potential PET-MAD (PET-MAD-S 1.6, learned from r²SCAN without spin), with D3(BJ) added. From 3 choices of reacting atoms it relaxed 218 poses with the bonds half made, tried to climb from 32 of them to saddles, and drove the bonds from 20 other starts, and found 37 paths, repeats included. The choices were of these sorts: in place of an OH bonded to one Hf, with the molecule's hydrogen going straight to the OH; in place of an OH bonded to one Hf, with the molecule's proton passed on by an OH bonded to two Hf; at a Hf atom bonded to six O, beside an OH bonded to one Hf, with the molecule's hydrogen going straight to the OH. A second learned potential made 143 further searches for saddles and relaxed 200 poses of the adsorbed gas. The path that is given began as the second potential's proposal. 5 of the lowest paths were then tried in DFT. The record gives one that runs downhill from the gas if there is one, and otherwise the lowest, preferring those without side reactions. Each saddle has a negative curvature in DFT, and was followed down on both sides. A lower path, or another reaction altogether, may exist. Any barrier between the gas and the path's start wasn't searched for in DFT.", "zero_point_terms": "They are harmonic, from the vibrations of 9 atoms at and around the reacting bonds, with all the others held. Each is for r²SCAN+rVV10's own states, and needn't suit a method whose value is between others. DFT's are from central differences of 0.03 Å, which soften the turning of an X–H, so that a free H₂'s or HF's reads up to about 200i cm⁻¹. "}, "known_errors": ["This sort of step hasn't been checked against measurements. Where 17 of our saddles' energies from the gas were set against experiments, mostly for small molecules on silicon and metals, r²SCAN+rVV10 was off by 0.38 eV on average (70% of their mean size), and too low in 16. On the same structures the error was 0.30 eV (55%) in rev-vdW-DF2, 0.28 eV (51%) in RPBE. These checks, and any counts of repeated searches, are from calculations in our DFT code, another code. On our DFT code's structures for 81 cases, VASP's barriers and energies differed from that code's by a mean 0.016 eV in r²SCAN+rVV10 (1.4% of their mean size), by 0.009 eV or less in HSE06-D3(BJ) and RPBE (under 1%), and by 0.031 eV in rev-vdW-DF2 (3%). In the 38 quickest of 64 cases that were repeated whole, r²SCAN+rVV10's values differed by a median 0.013 eV (1%). But three of those searches ended with another path or site, and had values up to fourfold, or 1.5 eV, apart.", "In 97 random steps of this kind, searched with one potential, a second search with twice the tries found a path more than 0.1 eV lower, or one with no barrier, in 16, where barriers averaged 0.9 eV. Three slower ones hadn't ended, and neither search can find a mechanism that wasn't among its routes.", "In our DFT code, a finer k-mesh moved barriers and reaction energies by under 0.01 eV on average (under 1%), and by 0.17 eV at most.", "Energies are electronic ones, extrapolated to no smearing, with no zero-point, thermal or entropy terms and no spin–orbit coupling. They hold for this slab and coverage, and the slab's size wasn't varied for this case."], "doubts": ["Some of these results are doubtful; see the notes after them."], "reacting_bonds": {"site_and_mechanism": "in place of an OH bonded to one Hf, with the molecule's hydrogen going straight to the OH", "bonds_to_form": ["H132–O121", "Hf97–O128"], "bonds_to_break": ["O128–H132"], "bonds_free_to_break_or_stay": ["Hf97–O121"]}, "outcome": "Two saddles were found on the path. The path's largest rise is from the adsorbed complex to the products apart.", "values": [{"quantity": "barrier", "definition": "The energy of saddle 2 less that of the adsorbed complex. It's the path's largest rise from a minimum to a later saddle. The path itself starts 0.10 eV above the latter, and no barrier between those two was calculated.", "eV": {"r²SCAN+rVV10": 0.38, "HSE06-D3(BJ)": 0.43, "rev-vdW-DF2": 0.38, "RPBE": 0.42}, "agreement": "The slab's 3 methods with dispersion span 0.05 eV, or 13% of r²SCAN+rVV10's value.", "zero_point_term_to_add_eV": {"r²SCAN+rVV10": -0.01}}, {"quantity": "saddle's energy from the gas", "definition": "The energy of saddle 2 less that of the reactants apart. It's negative where the saddle lies below the gas's level.", "eV": {"r²SCAN+rVV10": -1.11, "HSE06-D3(BJ)": -0.97, "rev-vdW-DF2": -0.94, "RPBE": -0.15}, "agreement": "The slab's 3 methods with dispersion agree on the sign, and span 0.17 eV, or 15% of r²SCAN+rVV10's value. RPBE, without dispersion, has the same sign as r²SCAN+rVV10.", "zero_point_term_to_add_eV": {"r²SCAN+rVV10": 0.06}}, {"quantity": "reverse barrier", "definition": "The energy of saddle 2 less that of the path's end. It's the largest such rise on the way back from the path's end.", "eV": {"r²SCAN+rVV10": 0.09, "HSE06-D3(BJ)": 0.05, "rev-vdW-DF2": 0.08, "RPBE": -0.04}, "agreement": "The slab's 3 methods with dispersion span 0.04 eV. RPBE, without dispersion, has the opposite sign to r²SCAN+rVV10.", "zero_point_term_to_add_eV": {"r²SCAN+rVV10": -0.02}}, {"quantity": "largest rise", "definition": "Each method's own largest rise from one state to a later one, between the reactants and the products, among the states that it calculated. In r²SCAN+rVV10 it's from the adsorbed complex to the products apart.", "eV": {"r²SCAN+rVV10": 1.45, "HSE06-D3(BJ)": 1.41, "rev-vdW-DF2": 1.3, "RPBE": 0.82}, "agreement": "The slab's 3 methods with dispersion span 0.15 eV, or 10% of r²SCAN+rVV10's value.", "zero_point_term_to_add_eV": {"r²SCAN+rVV10": -0.12}}, {"quantity": "adsorption energy", "definition": "The energy of the adsorbed complex less that of the reactants apart. It's negative where the gas binds, before it reacts. Only places near the reacting sites were searched.", "eV": {"r²SCAN+rVV10": -1.48, "HSE06-D3(BJ)": -1.4, "rev-vdW-DF2": -1.32, "RPBE": -0.56}, "agreement": "The slab's 3 methods with dispersion agree on the sign, and span 0.16 eV, or 11% of r²SCAN+rVV10's value. RPBE, without dispersion, has the same sign as r²SCAN+rVV10.", "zero_point_term_to_add_eV": {"r²SCAN+rVV10": 0.07}}, {"quantity": "reaction energy", "definition": "The energy of the products apart less that of the reactants apart. It's negative where the step releases energy. The surface after was relaxed from this path's end, and may not be in its lowest form.", "eV": {"r²SCAN+rVV10": -0.03, "HSE06-D3(BJ)": 0.01, "rev-vdW-DF2": -0.02, "RPBE": 0.26}, "agreement": "The slab's 3 methods with dispersion lie on both sides of zero, and span 0.04 eV.", "zero_point_term_to_add_eV": {"r²SCAN+rVV10": -0.04}}, {"quantity": "reaction energy before anything leaves", "definition": "The energy of the path's end less that of the reactants apart.", "eV": {"r²SCAN+rVV10": -1.19, "HSE06-D3(BJ)": -1.02, "rev-vdW-DF2": -1.02, "RPBE": -0.1}, "agreement": "The slab's 3 methods with dispersion agree on the sign, and span 0.17 eV, or 14% of r²SCAN+rVV10's value. RPBE, without dispersion, has the same sign as r²SCAN+rVV10.", "zero_point_term_to_add_eV": {"r²SCAN+rVV10": 0.08}}, {"quantity": "desorption energy of what leaves", "definition": "The energy of the products apart less that of the path's end. It includes the surface's relaxation afterwards, and no barrier to it was searched for.", "eV": {"r²SCAN+rVV10": 1.16, "HSE06-D3(BJ)": 1.03, "rev-vdW-DF2": 0.99, "RPBE": 0.37}, "agreement": "The slab's 3 methods with dispersion agree on the sign, and span 0.17 eV, or 15% of r²SCAN+rVV10's value. RPBE, without dispersion, has the same sign as r²SCAN+rVV10.", "zero_point_term_to_add_eV": {"r²SCAN+rVV10": -0.12}}], "rate_constants": {"about": "log₁₀ of rates in s⁻¹ over one saddle at one site, by harmonic transition-state theory. Each takes its method's energies, and r²SCAN+rVV10's quantum vibrations of the atoms that the zero-point terms cover, with those under 50 cm⁻¹ raised to that. The spread is that of the methods with dispersion. It isn't the whole error, since tunnelling, other paths, anharmonic motion and the other atoms' entropy are left out. None is given where a barrier is too low for the theory, or from a molecule that the method binds by under 3kT. They haven't been checked against measurements, and aren't rates of growth or etching.", "tables": [{"of": "From the adsorbed complex over saddle 2. The molecule can desorb instead, so this doesn't rank gases by how readily they react. The products lie above this saddle, so the whole step can be far slower.", "rates": [{"celsius": 100, "log10_per_second": {"r²SCAN+rVV10": 7.6, "HSE06-D3(BJ)": 6.9, "rev-vdW-DF2": 7.6, "RPBE": 7.1}, "spread_in_decades": 0.7}, {"celsius": 200, "log10_per_second": {"r²SCAN+rVV10": 8.7, "HSE06-D3(BJ)": 8.1, "rev-vdW-DF2": 8.6, "RPBE": 8.2}, "spread_in_decades": 0.6}, {"celsius": 300, "log10_per_second": {"r²SCAN+rVV10": 9.4, "HSE06-D3(BJ)": 8.9, "rev-vdW-DF2": 9.3, "RPBE": 9.0}, "spread_in_decades": 0.5}, {"celsius": 400, "log10_per_second": {"r²SCAN+rVV10": 9.9, "HSE06-D3(BJ)": 9.5, "rev-vdW-DF2": 9.8, "RPBE": 9.6}, "spread_in_decades": 0.4}]}, {"of": "Backwards from the path's end over saddle 2. The molecule can desorb instead, so this doesn't rank gases by how readily they react.", "rates": [{"celsius": 100, "log10_per_second": {"r²SCAN+rVV10": 11.8, "HSE06-D3(BJ)": null, "rev-vdW-DF2": 12.0, "RPBE": null}}, {"celsius": 200, "log10_per_second": {"r²SCAN+rVV10": 12.1, "HSE06-D3(BJ)": null, "rev-vdW-DF2": null, "RPBE": null}}]}]}, "notes": ["A separate search over sites and conformers found no product of this equation alone that lies more than 0.05 eV below this path's.", "HSE06-D3(BJ)'s exact exchange is on VASP's coarser grid (PRECFOCK = Fast). "], "states": {"about": "All of these are r²SCAN+rVV10's, unless a key names another method. An atom's number is its place in the cell, and a bonded neighbour is any atom within about 1.3 times the sum of the covalent radii, which at a saddle can be a mere contact. Energies count from the surface before the step, with any arriving gas far away. An imaginary wavenumber is from DFT's curvature along a direction that the optimiser's model gave, so its size is roughly a lower limit. Stiff vibrations are the harmonic ones above 1300 cm⁻¹, of the atoms around the reacting bonds alone. A slab's gap and edges are those of the whole thin slab at its k-points, surface states and underside included, so they aren't the material's own. Where a molecule has no bound empty level, its LUMO is a state of its box. The dipole is the whole cell's, and is positive where its positive end is on top. Bader's charges are from VASP's smooth valence density, in basins that critic2 found, and in tests lay up to 0.23 e from those of our DFT code (about 6% of Si's, and 10% of H's). ", "in_order": [{"state": "the surface before the step", "is": "a minimum", "lengths_Å": {"Hf97–O121": 2.04}, "stiff_vibrations_per_cm": [3812], "bonded_neighbours_Å": {"Hf97": "O121 2.04, O95 2.07, O88 2.12, O105 2.15, O109 2.19, O85 2.19, O78 2.32", "O121": "H124 0.96, Hf97 2.04"}, "bader_charges_e": {"Hf97": 2.65, "O121": -1.28}, "gap_eV": {"r²SCAN+rVV10": 4.84, "HSE06-D3(BJ)": 5.93}, "band_edges_from_the_vacuum_eV": {"r²SCAN+rVV10": {"highest_filled": -7.02, "lowest_empty": -2.18}, "HSE06-D3(BJ)": {"highest_filled": -7.76, "lowest_empty": -1.83}}, "dipole_e_Å": 0.0}, {"state": "the arriving gas", "is": "a molecule of CH₄O", "lengths_Å": {"O128–H132": 0.96}, "stiff_vibrations_per_cm": [1370, 1464, 1486, 1502, 2982, 3036, 3113, 3803], "bonded_neighbours_Å": {"O128": "H132 0.96, C127 1.42", "H132": "O128 0.96"}, "bader_charges_e": {"O128": -1.17, "H132": 0.61}, "homo_lumo_gap_eV": {"r²SCAN+rVV10": 6.37, "HSE06-D3(BJ)": 7.05}}, {"state": "the adsorbed complex", "is": "a minimum off the path, the lowest that was found with the gas whole, which may lie at another site", "energy_eV": -1.48, "lengths_Å": {"O128–H132": 1.01, "O128–Hf101": 2.27, "H132–O121": 1.61}, "bonded_neighbours_Å": {"O121": "H124 0.96, Hf97 2.09", "O128": "H132 1.01, C127 1.44, Hf101 2.27", "H132": "O128 1.01"}, "bader_charges_e": {"Hf101": 2.68, "O121": -1.32, "O128": -1.25, "H132": 0.68, "sum over the atoms from the gas": 0.01}, "gap_eV": {"r²SCAN+rVV10": 4.83, "HSE06-D3(BJ)": 5.91}, "dipole_e_Å": 0.25, "other_bonds_since_the_reactants": "Hf101–O128 formed"}, {"state": "the path's start", "is": "a minimum", "energy_eV": -1.39, "lengths_Å": {"H132–O121": 1.49, "Hf97–O128": 3.58, "O128–H132": 1.04, "Hf97–O121": 2.06}, "other_bonds_since_the_reactants": "Hf107–O128 formed"}, {"state": "saddle 1", "is": "a saddle", "energy_eV": -1.24, "lengths_Å": {"H132–O121": 1.14, "Hf97–O128": 3.42, "O128–H132": 1.29, "Hf97–O121": 2.18}, "angles_deg": {"O128–H132–O121": 167, "Hf97–O121–H132": 102, "H132–O128–Hf97": 45, "O121–Hf97–O128": 45}, "bonded_neighbours_Å": {"Hf97": "O95 2.06, O109 2.12, O88 2.14, O85 2.15, O105 2.16, O121 2.18, O78 2.22", "O121": "H124 0.96, H132 1.14, Hf97 2.18", "O128": "C127 1.42, Hf107 2.10", "H132": "O121 1.14"}, "bader_charges_e": {"Hf97": 2.67, "O121": -1.31, "O128": -1.22, "H132": 0.66}, "gap_eV": {"r²SCAN+rVV10": 4.73, "HSE06-D3(BJ)": 5.86}, "dipole_e_Å": 0.27, "other_bonds_since_the_reactants": "Hf107–O128 formed"}, {"state": "intermediate 1", "is": "a minimum", "energy_eV": -1.24, "lengths_Å": {"H132–O121": 1.08, "Hf97–O128": 3.42, "O128–H132": 1.41, "Hf97–O121": 2.21}, "other_bonds_since_the_reactants": "Hf107–O128 formed"}, {"state": "saddle 2", "is": "a saddle", "energy_eV": -1.11, "lengths_Å": {"H132–O121": 0.97, "Hf97–O128": 2.83, "O128–H132": 2.12, "Hf97–O121": 2.22}, "angles_deg": {"O128–H132–O121": 113, "Hf97–O121–H132": 106, "H132–O128–Hf97": 63, "O121–Hf97–O128": 62}, "bonded_neighbours_Å": {"Hf97": "O95 2.09, O109 2.12, O105 2.13, O85 2.15, O88 2.17, O78 2.22, O121 2.22", "O121": "H132 0.97, H124 0.99, Hf97 2.22", "O128": "C127 1.41, Hf107 2.07", "H132": "O121 0.97"}, "bader_charges_e": {"Hf97": 2.67, "O121": -1.34, "O128": -1.23, "H132": 0.68}, "gap_eV": {"r²SCAN+rVV10": 4.35, "HSE06-D3(BJ)": 5.43}, "dipole_e_Å": 0.27, "other_bonds_since_the_reactants": "Hf107–O128 formed"}, {"state": "the path's end", "is": "a minimum", "energy_eV": -1.19, "lengths_Å": {"H132–O121": 0.96, "Hf97–O128": 2.28, "O128–H132": 2.51, "Hf97–O121": 2.24}, "bonded_neighbours_Å": {"Hf97": "8 O at 2.11 to 2.34", "O121": "H132 0.96, H124 1.00, Hf97 2.24", "O128": "C127 1.42, Hf107 2.18, Hf97 2.28", "H132": "O121 0.96"}, "bader_charges_e": {"Hf97": 2.68, "O121": -1.33, "O128": -1.25, "H132": 0.65}, "gap_eV": {"r²SCAN+rVV10": 4.32, "HSE06-D3(BJ)": 5.41}, "dipole_e_Å": 0.39, "other_bonds_since_the_reactants": "Hf107–O128 formed"}, {"state": "the surface after the step", "is": "a minimum", "lengths_Å": {"Hf97–O128": 2.17}, "stiff_vibrations_per_cm": [1455, 1477, 1486, 2984, 3050, 3068], "bonded_neighbours_Å": {"Hf97": "O95 2.07, O109 2.14, O105 2.15, O85 2.16, O128 2.17, O88 2.19, O78 2.22", "O128": "C127 1.42, Hf97 2.17, Hf107 2.32"}, "bader_charges_e": {"Hf97": 2.65, "O128": -1.25}, "gap_eV": {"r²SCAN+rVV10": 4.39, "HSE06-D3(BJ)": 5.48}, "band_edges_from_the_vacuum_eV": {"r²SCAN+rVV10": {"highest_filled": -6.31, "lowest_empty": -1.92}, "HSE06-D3(BJ)": {"highest_filled": -7.06, "lowest_empty": -1.58}}, "dipole_e_Å": 0.21, "other_bonds_since_the_reactants": "Hf107–O128 formed"}, {"state": "the leaving gas", "is": "a molecule of H₂O", "lengths_Å": {"H132–O121": 0.96}, "stiff_vibrations_per_cm": [1636, 3781, 3884], "bonded_neighbours_Å": {"O121": "H132 0.96, H124 0.96", "H132": "O121 0.96"}, "bader_charges_e": {"O121": -1.23, "H132": 0.61}, "homo_lumo_gap_eV": {"r²SCAN+rVV10": 7.19, "HSE06-D3(BJ)": 7.96}}]}, "structures": {"about": "Positions in Å of the reacting groups and the atoms that hold them, with the vacuum along +z. The slab is periodic in its plane, so two bonded atoms may be printed a cell apart. The minima and saddles are r²SCAN+rVV10's.", "the path's start": "O78 -3.97 9.31 12.53; O85 -2.38 10.91 13.95; O88 -3.22 7.31 14.11; O95 -5.56 8.76 14.93; Hf97 -3.57 9.32 14.78; O105 -4.73 11.16 14.88; Hf107 -0.61 10.85 15.17; O109 -1.54 8.85 15.26; O121 -3.52 9.50 16.84; H124 -4.30 9.80 17.30; C127 -1.28 11.64 18.25; O128 -1.32 10.63 17.24; H129 -1.40 11.16 19.23; H130 -0.31 12.13 18.20; H131 -2.07 12.38 18.09; H132 -2.22 10.13 17.22", "saddle 1": "O78 -3.97 9.31 12.53; O85 -2.38 10.92 13.94; O88 -3.24 7.30 14.08; O95 -5.55 8.74 14.91; Hf97 -3.58 9.32 14.72; O105 -4.70 11.15 14.90; Hf107 -0.64 10.86 15.22; O109 -1.58 8.83 15.23; O121 -3.62 9.44 16.90; H124 -3.68 8.60 17.36; C127 -1.47 11.58 18.16; O128 -1.52 10.62 17.12; H129 -1.61 11.08 19.12; H130 -0.49 12.08 18.17; H131 -2.25 12.35 18.03; H132 -2.62 9.93 17.12", "saddle 2": "O78 -3.97 9.32 12.56; O85 -2.39 10.93 13.91; O88 -3.25 7.28 14.08; O95 -5.56 8.73 14.85; Hf97 -3.56 9.33 14.74; O105 -4.68 11.12 15.01; Hf107 -0.70 10.86 15.23; O109 -1.55 8.79 15.15; O121 -3.82 8.58 16.82; H124 -4.19 7.67 16.84; C127 -2.46 11.38 17.83; O128 -2.02 10.53 16.79; H129 -2.63 10.79 18.74; H130 -1.73 12.16 18.06; H131 -3.40 11.87 17.56; H132 -2.96 8.68 17.24", "the path's end": "O78 -3.97 9.31 12.57; O85 -2.38 10.93 13.87; O88 -3.23 7.30 14.11; O95 -5.55 8.75 14.96; Hf97 -3.53 9.35 14.87; O105 -4.70 11.14 14.96; Hf107 -0.70 10.86 15.18; O109 -1.48 8.79 15.15; O121 -3.80 8.33 16.85; H124 -4.29 7.46 16.78; C127 -2.95 11.20 17.60; O128 -2.42 10.52 16.48; H129 -2.78 10.61 18.51; H130 -2.49 12.18 17.72; H131 -4.03 11.35 17.49; H132 -2.97 8.22 17.33"}, "notes_on_the_results": {"doubts": ["In the adsorbed complex, from which the barrier counts, the gas is bonded to Hf101 and not to the reacting site. By the saddle that hold has given way to Hf107–O128, and the value includes that change."]}, "run_times": ["search for the step's paths with the learned potential PET-MAD and D3(BJ) (132 atoms): 8,085 s on 16 vCPUs (AMD EPYC).", "first guesses at the step's saddles with the learned potential PET-MAD and D3(BJ) (132 atoms): 524 s on 16 vCPUs (AMD EPYC).", "searches for saddles and their ends with a learned potential, and not DFT, 3 runs (132 atoms): 14 to 307 s each on one shared H100.", "turning groups about their bonds, with no energies: 4 s on 4 vCPUs (AMD EPYC).", "relaxations with a learned potential, and not DFT, 2 runs (129 to 132 atoms): 34 to 60 s each on one shared H100.", "checks of the proposed structures with the learned potential PET-MAD and D3(BJ), 2 runs (132 atoms): 30 to 224 s each on 8 vCPUs (Intel Xeon).", "r²SCAN+rVV10 relaxation in VASP, with the learned potential PET-MAD choosing the steps, 10 runs (126 to 132 atoms): 523 to 1,169 s each on 32 vCPUs (AMD EPYC, Intel Xeon).", "r²SCAN+rVV10 single point in VASP, after a rough start in RPBE, 15 runs (126 to 132 atoms): 279 to 663 s each on 32 vCPUs (AMD EPYC, Intel Xeon).", "r²SCAN+rVV10 relaxation of a molecule in VASP, with the learned potential PET-MAD choosing the steps, 2 runs (3 to 6 atoms): 95 to 160 s each on 8 vCPUs (AMD EPYC, Intel Xeon).", "r²SCAN+rVV10 single point of a molecule in VASP, after a rough start in RPBE, 2 runs (3 to 6 atoms): 90 to 126 s each on 8 vCPUs (AMD EPYC, Intel Xeon).", "r²SCAN+rVV10 search for saddles and their ends in VASP, with the learned potential PET-MAD choosing the steps (132 atoms): 9,860 s on 32 vCPUs (AMD EPYC).", "search for the lowest product with the learned potential PET-MAD and D3(BJ) (132 atoms): 433 s on 16 vCPUs (Intel Xeon).", "rev-vdW-DF2 single point of a molecule in VASP, after a rough start in RPBE, 2 runs (3 to 6 atoms): 41 to 44 s each on 8 vCPUs (AMD EPYC, Intel Xeon).", "RPBE single point of a molecule in VASP, after a rough start in RPBE, 2 runs (3 to 6 atoms): 16 to 26 s each on 8 vCPUs (AMD EPYC).", "HSE06-D3(BJ) single point of a molecule in VASP, after a rough start in RPBE, 2 runs (3 to 6 atoms): 29 to 31 s each on 8 vCPUs (AMD EPYC, Intel Xeon).", "rev-vdW-DF2 single point in VASP, after a rough start in RPBE, 6 runs (126 to 132 atoms): 406 to 701 s each on 16 vCPUs (AMD EPYC, Intel Xeon).", "RPBE single point in VASP, after a rough start in RPBE, 6 runs (126 to 132 atoms): 342 to 563 s each on 16 vCPUs (AMD EPYC, Intel Xeon).", "HSE06-D3(BJ) single point in VASP, after a rough start in RPBE, 6 runs (126 to 132 atoms): 1,101 to 3,495 s each on 32 vCPUs (AMD EPYC, Intel Xeon).", "r²SCAN+rVV10 force constants by finite differences in VASP, 6 runs (126 to 132 atoms): 3,294 to 7,111 s each on 32 vCPUs (AMD EPYC, Intel Xeon).", "r²SCAN+rVV10 force constants by finite differences in VASP, 2 runs (3 to 6 atoms): 547 to 867 s each on 8 vCPUs (AMD EPYC)."]}